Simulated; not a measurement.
{"fragment": "cyclo[CH(O)CHCHCHCHCH]", "formula": "C6H6O", "face": "Rh(111)", "about": "Part of a network of reactions for the thermal atomic layer deposition of Rh on itself. The slab was cut from the crystal at rev-vdW-DF2's lattice (a = 3.811 Å), and is 6.6 Å thick, with its lowest 50% of atoms held. In rev-vdW-DF2's tests of this slab with Cl, CO and an adatom, a finer k-mesh than the energies' moved an energy of adsorption by up to 0.01 eV (0.6%), a wider cell (where the site was the same) by 0.04 eV (2.1%), and more held layers by 0.06 eV (3.0%), where the percentages are of those energies' mean size. The clean slab has no moment in rev-vdW-DF2, but r²SCAN+rVV10 has a magnetic state that is 3 meV an atom lower, which isn't used.", "method": "Plane-wave PAW DFT. rev-vdW-DF2 made the structures and vibrations, from starts that learned potentials proposed, and r²SCAN+rVV10, optB88-vdW and RPBE are single points on those structures. optB88-vdW is close kin to rev-vdW-DF2, so their agreement shows little, and RPBE has no dispersion, so it binds large fragments too weakly. A star marks what is adsorbed. Each fragment is alone in its cell on a clean face, where a film that grows is crowded and rough. Energies are electronic, with no zero-point energy unless they say so. The slab is Rh64, with its lowest 32 atoms held, in a cell of 1.01 nm² by 22.5 Å, with a dipole correction. Its k-mesh is 2×2 shifted for structures and 3×3 shifted for energies, which are extrapolated from a Gaussian smearing of 0.2 eV. Each energy had a search for lower electronic states. rev-vdW-DF2's also tested for a magnet, and the other methods have spin only where it found one. Free molecules and solids were relaxed in rev-vdW-DF2 too, in cells and meshes of their own, and each method has one cutoff for them and the slab. Atoms count as bonded within 1.22 times the sum of their covalent radii plus 0.1 Å, and hollows of different stacking aren't told apart. Wavenumbers are with the slab held still, so by the reduced mass the stretch of a bond to one of its atoms is too low, by up to about half where that atom is much the lighter.", "search": "The learned potential PET-MAD relaxed 112 starts, which were made by docking it at random sites. It then tried 96 changes to the lowest. Another learned potential relaxed 144 more starts. DFT relaxed 4 of the proposed structures.", "known_errors": ["Against 9 binding energies of H, O and small molecules on Ru, Rh and Ir, derived from measurements, the mean absolute error was 0.33 eV (29% of the mean size) in rev-vdW-DF2, 0.49 (43%) in r²SCAN+rVV10, 0.33 (29%) in optB88-vdW and 0.29 (25%) in RPBE. In rev-vdW-DF2, all of them were too strong. RPBE's error is mostly that of NH₃ and two alkanes, which it binds too weakly or not at all. In rev-vdW-DF2, 7 differences between them of over 0.2 eV (0.61 on average) were 25% off, and 100% had the right sign. So rev-vdW-DF2 missed our pass mark (0.2 eV and 25%, with differences under 50% off and 85% right in sign). Trends between faces are barely tested. No measured case had a halogen, a precursor or a large ligand, or was on Mo or a compound.", "A random 75 early fragments were searched again, about three times as hard and from another seed. In rev-vdW-DF2 that found a state over 0.1 eV lower (3% of a mean formation energy) in 6 of them, by at most 0.8 eV. The larger ones among them had had about 50 to 65 starts on PET-MAD, where later ones have 112."], "first_starts_that_became_something_else_on_PET-MAD": {"cyclo[C(O)CHCHCHCHCH]* + H*": 17, "CHCHCHCHCHCHO*": 7, "cyclo[CCHCH(O)CHCHCH]* + H*": 4, "[CH]1[CH][CH][CH]2[O][CH]2[CH]1*": 4, "others": 9}, "formation_energy_eV": {"reaction": "H2O(g) + 6 CH4(g) → cyclo[CH(O)CHCHCHCHCH]* + 10 H2(g)", "rev-vdW-DF2": 5.18, "r²SCAN+rVV10": 5.7, "optB88-vdW": 5.21, "RPBE": 7.92, "range": "2.74 eV, 46% of their mean size (0.52 eV without RPBE)", "signs": "agree"}, "in_rev-vdW-DF2": {"bonded": "O to 1 Rh; C to 1 Rh (×5)", "bonds_to_the_slab_Å": {"O1–Rh(s)": [1.98], "C4–Rh(s)": [2.14], "C6–Rh(s)": [2.27], "C8–Rh(s)": [2.12], "C10–Rh(s)": [2.28], "C12–Rh(s)": [2.14]}, "own_bonds_Å": {"O1–C2": 1.41, "C2–C4": 1.52, "C4–C6": 1.42, "C6–C8": 1.46, "C8–C10": 1.46, "C2–C12": 1.52, "C10–C12": 1.42}, "bader_charge_e": -0.51, "bader_charges_e": {"O1": -0.91, "C2": 0.55, "C4": -0.08, "C6": -0.09, "C8": -0.07, "C10": -0.09, "C12": -0.08}, "work_function_eV": {"clean": 5.43, "with_it": 4.61}, "d_band_centre_of_the_bonded_atoms_when_clean_eV": -1.77, "largest_move_of_a_slab_atom_Å": 0.16, "wavenumbers_cm-1": "99 107 116 307 315 371 373 445 465 469 530 566 657 758 799 822 837 859 904 913 939 964 1004 1055 1112 1116 1242 1257 1280 1341 1358 1367 1419 2791 2990 2992 3025 3027 3029", "structure_Å": "O1 0.00 0.00 2.03; C2 0.00 1.29 2.61; H3 0.00 1.11 3.71; C4 -1.26 2.05 2.26; H5 -2.19 1.57 2.59; C6 -1.25 3.47 2.16; H7 -2.17 4.03 2.38; C8 0.00 4.24 2.12; H9 -0.01 5.22 2.61; C10 1.24 3.48 2.16; H11 2.16 4.03 2.38; C12 1.26 2.06 2.26; H13 2.18 1.58 2.60; Rh(s) 0.01 0.06 0.05; Rh(s) -1.38 2.41 0.15; Rh(s) 0.01 4.75 0.06; Rh(s) 1.40 2.40 0.15"}, "run_times": ["a search for a fragment's poses with the learned potential PET-MAD (77 atoms): 698 s on 16 vCPUs (AMD EPYC).", "relaxations with a learned potential, and not DFT (77 atoms): 19 s on one shared H100.", "rev-vdW-DF2 relaxation of a slab, 5 runs (64 to 77 atoms): 27 to 101 s each on 16 vCPUs (AMD EPYC).", "rev-vdW-DF2 single point on a slab, with a search for lower electronic states, 3 runs (64 to 77 atoms): 21 to 285 s each on 16 vCPUs (AMD EPYC).", "r²SCAN+rVV10 single point on a slab, with a search for lower electronic states, 2 runs (64 to 77 atoms): 103 to 159 s each on 16 vCPUs (AMD EPYC).", "optB88-vdW single point on a slab, with a search for lower electronic states, 2 runs (64 to 77 atoms): 43 to 57 s each on 16 vCPUs (AMD EPYC).", "RPBE single point on a slab, with a search for lower electronic states, 2 runs (64 to 77 atoms): 26 to 118 s each on 16 vCPUs (AMD EPYC, Intel Xeon).", "rev-vdW-DF2 force constants of an adsorbate by finite differences in the DFT code, 3 runs (77 atoms): 314 to 921 s each on 16 vCPUs (AMD EPYC, Intel Xeon)."]}